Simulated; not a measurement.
{"formula": "Bi2CuSnSe5", "space_group": "Cmc2_1", "property": "plasma frequency and Fermi velocity", "method": {"name": "r²SCAN+rVV10", "program": "The DFT code and BoltzTraP2 26.3.1", "known_error": "In our tests on 28 metals, its plasma frequencies missed the measured ones by 13% in the median and were mostly too high, most of all in the magnets Fe and FeSn, at 1.7 and 2.6 times the measured."}, "notes": ["BoltzTraP2 interpolated the bands from 4113 irreducible k-points. The sums over the Fermi surface are at 300 K, without spin–orbit coupling. The plasma frequency is Drude's, unscreened. All electrons are taken to have one mean free path λ, which isn't calculated. Correlations that make electrons heavier are left out.", "The remaining notes are on the crystal's structure and ground state.", "r²SCAN+rVV10 puts Cu's and Ag's filled d levels too high, so such a compound's gap is typically 0.6 to 1.1 eV too narrow, and can close."], "caution": "The crystal's structure or ground state is in some doubt; see the notes after the results.", "structure": {"cell": {"a": 4.035, "b": 17.877, "c": 12.847}, "sites": [["Bi", "4a", 0, 0.0968, 0], ["Bi", "4a", 0, 0.1426, 0.4282], ["Cu", "4a", 0, 0.496, 0.7296], ["Sn", "4a", 0, 0.1998, 0.7335], ["Se", "4a", 0, 0.0492, 0.7935], ["Se", "4a", 0, 0.2874, 0.0868], ["Se", "4a", 0, 0.2951, 0.3934], ["Se", "4a", 0, 0.3639, 0.7722], ["Se", "4a", 0, 0.492, 0.0439]], "relaxed_in": "r²SCAN+rVV10", "starting_structure": "a calculated one from the Alexandria database"}, "values": {"plasma_frequency_eV": 1.83, "rms_fermi_velocity_1e5_m_per_s": 3.43, "resistivity_times_mean_free_path_1e-16_ohm_m2": 52.5, "lowest_plasma_frequency_eV": 1.67, "highest_plasma_frequency_eV": 1.96, "resistivity_times_mean_free_path_along_best_axis_1e-16_ohm_m2": 47.9, "resistivity_times_mean_free_path_along_worst_axis_1e-16_ohm_m2": 60.3}, "ground_state": {"method": "r²SCAN+rVV10", "program": "dft", "energy_above_hull_meV_per_atom": 62, "magnetic_order": "none"}, "notes_on_the_results": {"notes": ["The plasma frequency is 1.96 eV along b, 1.85 along a and 1.67 along c, with a root mean square of 1.83. On their own k-mesh, these sums have 0.28 states per eV and atom at the Fermi level.", "The resistivity times λ is 47.9 × 10⁻¹⁶ Ω m² along b, 50.8 along a and 60.3 along c, with a harmonic mean of 52.5.", "The remaining notes are on the crystal's structure and ground state.", "The crystal's relaxation moved far from the starting structure."]}, "run_times": {"this_property": ["r²SCAN+rVV10 single point with band energies, 15 runs (18 atoms, 120 k-points): from 33 s (bands at 48 k-points) to 4.2 min (bands at 1,029 k-points) on 16 vCPUs, summing to 36 min.", "BoltzTraP2, band interpolation and Boltzmann transport, 5 runs (18 atoms, 4 bands): from 2 s (48 irreducible k-points) to 11 s (1,512 irreducible k-points) on 4 vCPUs (AMD EPYC), summing to 21 s.", "BoltzTraP2, band interpolation and Boltzmann transport (18 atoms, 4 bands, 4,113 irreducible k-points): 51 s on 32 vCPUs (AMD EPYC).", "Together these used 10 vCPU-hours."]}}